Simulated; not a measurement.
{"formula": "Ti3CoPt2", "space_group": "P4/mmm", "property": "optical response and colour of a metal", "method": {"name": "r²SCAN", "program": "dft", "known_error": "In our tests on 21 metals, its reflectance near 633 nm missed the measured one by 4 percentage points in the median, but by 19 to 28 in copper, TiN and AuAl₂, and in an earlier test by 38 in VN."}, "notes": ["The spectrum is that of independent particles, without local fields or spin–orbit coupling. The free electrons' damping isn't calculated, but taken as 0.1 eV. The transitions between bands are smeared by 0.1 eV, and their lifetimes, which would smooth peaks and dips, are left out.", "A reflectance is a flat surface's at normal incidence, and the colour is that of its mirror reflection in daylight. They and ε are means over polarisations. The film is free-standing and has that mean ε, and the sunlight is AM1.5G. The sphere is far smaller than the wavelength, and a value for a range is a mean over photon energy. The dip is the lowest clear local minimum from 390 to 750 nm, and its place is only rough.", "These are the figures of the magnetic order that is given, and can change much with that order. The plasma energy and colour can be far off if the moments are false.", "The lowest plasmon is taken as the first energy at which ε₁ rises through zero with an ε₂ under 2, or under 5 if that zero is sharp. The strongest peak of energy loss can lie far higher. Over 8 eV ε₁ often grazes zero, so the plasmon can be many eV wide, and another zero could have counted. Its energy hasn't been tested against measurement.", "The remaining notes are on the crystal's structure and ground state.", "r²SCAN puts the magnetic metals Cr, Fe and Co too low in energy beside many of their compounds, so one that has been made can seem unstable, most of all where that element is among its competing phases.", "r²SCAN can give a metal moments that are too large, or that the real one lacks, and can choose the wrong order."], "caution": "The crystal's structure or ground state is in some doubt; see the notes after the results.", "structure": {"cell": {"a": 2.894, "c": 10.559}, "sites": [["Ti", "1a", 0, 0, 0], ["Ti", "2g", 0, 0, 0.3547], ["Co", "1d", 0.5, 0.5, 0.5], ["Pt", "2h", 0.5, 0.5, 0.183]], "relaxed_in": "r²SCAN", "starting_structure": "a calculated one from the Alexandria database"}, "values": {"unscreened_plasma_energy_of_free_electrons_eV": 3.77, "least_unscreened_plasma_energy_over_polarisations_eV": 2.4, "polarisation_of_plasmon_and_onset": "across c", "lowest_plasmon_eV": 12.55, "interband_onset_eV": null, "reflectance_percent": {"450 nm": 47, "550 nm": 51, "633 nm": 57, "650 nm": 58}, "permittivity_at_633_nm": {"ε1": -3.0, "ε2": 21}, "dip_in_reflectance": {"wavelength_nm": 420, "reflectance_percent": 46}, "interband_ε2": {"0.5 eV": 55, "0.75 eV": 57, "1 eV": 52, "1.25 eV": 42, "1.5 eV": 29, "2 eV": 20, "3 eV": 16, "5 eV": 12}, "plasmonic_quality_−ε1/ε2_at_633_nm": 0.14, "colour_CIELAB": {"L*": 77, "a*": 4, "b*": 5, "C*": 6}, "sunlight_absorbed_by_an_opaque_piece_percent": 41, "daylight_through_a_10_nm_film_percent": 26, "width_of_hyperbolic_range_eV": 0.0, "absorption_of_a_small_sphere_in_water_um2_per_um3": {"400 to 700 nm": 14, "700 to 1350 nm": 4.2}, "mean_interband_ε2_from_800_to_2500_nm": 47}, "ground_state": {"method": "r²SCAN", "program": "dft", "energy_above_hull_meV_per_atom": 55, "magnetic_order": "ferromagnetic", "kind_of_order_is_decided_in_this_method": false}, "notes_on_the_results": {"notes": ["The free electrons' plasma energy is 3.77 eV (4.3 across c and 2.4 along c). The plasmon is given for light polarised across c, where the crystal conducts best. That polarisation's ε₁ first rises through zero at 0.72 eV, but with an ε₂ of 52 that is too damped to count as a plasmon. The lowest zero that is sharp, or has little loss, is the plasmon at 12.55 eV.", "For light polarised across c, the ε₂ of the transitions between bands is already over 1 at 0.3 eV, the lowest energy that is looked at, so no onset is given. A clear window, in which it stays under 1 just above the plasmon, is looked for only where the plasmon lies under 5 eV.", "At 633 nm, depending on the polarisation, it reflects 59% across c and 54% along c, a contrast of 5 points.", "The absorption of a small sphere of it in water has no strong, clear peak between 0.5 and 5 eV, but rises to 44 μm² per μm³ by 5 eV. The sphere's plasmon needs ε₁ near −3.5 and a small ε₂.", "From 3.28 eV to 4.67 eV, ε₁ is negative for one polarisation and positive for another, and that is the widest of several such stretches. But to count as hyperbolic it has to be larger in size than ε₂ in both, and no such range is 0.05 eV wide. Within that stretch it comes nearest at 4.24 eV, where ε is −3.1 + 14i across c and 3.6 + 16i along c.", "The remaining notes are on the crystal's structure and ground state.", "The magnetic order is undecided, since the lowest states are too close to rank with confidence."]}, "run_times": {"this_property": ["r²SCAN single point with independent-particle optics (6 atoms, 1,152 k-points, 106 bands, k·p interpolation between the k-points, spin-polarised): 4.2 min on 4 vCPUs (AMD EPYC)."]}}